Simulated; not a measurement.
{"formula": "V2OF5", "space_group": "P1", "property": "magnetic ground state among collinear orders", "method": {"name": "r²SCAN+U (U = 1 eV on V)", "program": "dft", "known_error": "On oxides and halides with a U in our tests, it told rightly whether a magnet has a net moment or is an antiferromagnet in 158 of 184, missed measured ordered moments by 0.3 μB on average, and gave an order to 10 of 11 that really have none. Its competing phases and elements may have used any of our builds. Put on one zero, their energies agreed within 0.13 meV per atom in nine of ten, but about one magnetic run in fifty ended in another state."}, "notes": ["The moments are spins alone, and a site's is that within a sphere whose radius is about 0.4 of its atom's shortest bond.", "A label such as V1 counts that element's sites, in the structure's order.", "In our tests on five chlorides and bromides, the gap in r²SCAN with a U was up to 1.5 eV too narrow. We have tested no fluoride, whose gap may be several eV too narrow."], "caution": "Some of these results are doubtful; see the notes after them.", "structure": {"cell": {"a": 5.323, "b": 7.401, "c": 8.789, "alpha": 113.54, "beta": 106.06, "gamma": 93.08}, "sites": [["V", "1a", 0, 0, 0], ["V", "1a", 0.0102, 0.5023, 0.0043], ["V", "1a", 0.3167, 0.8489, 0.685], ["V", "1a", 0.3606, 0.3374, 0.6613], ["V", "1a", 0.639, 0.6677, 0.3219], ["V", "1a", 0.6675, 0.1733, 0.3426], ["O", "1a", 0.2179, 0.9696, 0.8549], ["O", "1a", 0.3748, 0.6216, 0.1526], ["O", "1a", 0.555, 0.3141, 0.5413], ["F", "1a", 0.0333, 0.2933, 0.4728], ["F", "1a", 0.0395, 0.2881, 0.0753], ["F", "1a", 0.1056, 0.3535, 0.8024], ["F", "1a", 0.2858, 0.0503, 0.5967], ["F", "1a", 0.2992, 0.0458, 0.2027], ["F", "1a", 0.374, 0.6226, 0.7447], ["F", "1a", 0.4488, 0.6937, 0.4855], ["F", "1a", 0.6314, 0.3825, 0.2677], ["F", "1a", 0.6273, 0.3793, 0.8752], ["F", "1a", 0.695, 0.9621, 0.8036], ["F", "1a", 0.7093, 0.9579, 0.4122], ["F", "1a", 0.7615, 0.0125, 0.1337], ["F", "1a", 0.9028, 0.6543, 0.2038], ["F", "1a", 0.9567, 0.7121, 0.9312], ["F", "1a", 0.9677, 0.7092, 0.5239]], "relaxed_in": "r²SCAN+U (U = 1 eV on V)", "starting_structure": "a calculated one from the Materials Project"}, "values": {"magnetic_order": "antiferromagnetic", "kind_of_order_is_decided_in_this_method": true, "net_moment_μB_per_formula_unit": 0.0, "site_moments_μB": {"V1": [1.45, -1.45], "V2": [1.43, -1.43], "V3": [0.87, -0.87], "V4": [0.87, -0.87], "V5": [0.89, -0.89], "V6": [1.45, -1.45], "O1": [0.18, -0.18], "O2": [0.19, -0.19], "O3": [0.18, -0.18]}, "list_of_orders": [{"order": "the ground state's order (spins opposed in none of the V4–V6 pairs at 3.47 Å, all of the V2–V4 pairs at 3.66 Å, none of the V5–V6 pairs at 3.67 Å, none of the V1–V2 pairs at 3.70 Å, all of the V3–V4 pairs at 3.70 Å and all at 3.73 Å)", "energy_meV_per_magnetic_atom": -0.9}, {"order": "parallel spins", "energy_meV_per_magnetic_atom": 0}, {"order": "spins opposed in none of the V4–V6 pairs at 3.47 Å, all of the V2–V4 pairs at 3.66 Å, none of the V5–V6 pairs at 3.67 Å, half of the V1–V2 pairs at 3.70 Å, none of the V3–V4 pairs at 3.70 Å and all at 3.73 Å", "energy_meV_per_magnetic_atom": 0.4}, {"order": "spins opposed in all of the V4–V6 pairs at 3.47 Å, all of the V2–V4 pairs at 3.66 Å, all of the V5–V6 pairs at 3.67 Å, all of the V1–V2 pairs at 3.70 Å, all of the V3–V4 pairs at 3.70 Å and all at 3.73 Å", "energy_meV_per_magnetic_atom": 57}]}, "ground_state": {"method": "r²SCAN+U", "program": "dft", "energy_above_hull_meV_per_atom": 0}, "notes_on_the_results": {"notes": ["By their coarse meshes of k-points, the list's energies can be several meV off.", "Spins are parallel out to 3.49 Å, and opposed in all of the V2–V4 pairs at 3.66 Å and in none of the V5–V6 pairs at 3.67 Å. The pairs that O or F bridges at over 140° are V–O–V at 3.48 Å (154 to 155°), all parallel; and V–F–V at 3.67 to 3.84 Å (143 to 154°), 36% opposed.", "This is the lowest state found from 50 collinear starts. The list's distances and energies, per V, are from rougher runs with fewer k-points, on the structure relaxed from parallel spins. With the full k-points, and relaxed only where that promised a gain, this state lies 0.9 meV per V below parallel spins. Relaxing this order promised next to no gain, so its structure is the one to which the parallel start relaxed. The list leaves out further states, from +0.6 up.", "The electrons with a U may settle in several states, and this is the lowest that a search found in this cell."]}}